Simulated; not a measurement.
{"formula": "BaPbOsO6", "space_group": "P312", "property": "refractive index and optical absorption", "method": {"name": "r²SCAN by independent particles, moved to HSE06's gap, without excitons, local fields, phonons or spin–orbit coupling", "program": "dft", "known_error": "In our tests on 54 crystals with direct gaps over 1.2 eV, it missed the refractive index measured below the gap by 3% on average, while Abbe numbers were about a quarter too high, and absorption near the edge was often only half the measured."}, "notes": ["If p, d or f levels of Pb and Os form a band edge, spin–orbit coupling mixes them, which can brighten a weak or forbidden transition, though not one that parity forbids, and can shrink the spread between polarisations.", "The onsets share the error of HSE06's gap. In our tests on 13 compounds of Ru, Rh or Os without moments, to which it gave under 2.3 eV, HSE06's gap was always wider than the measured one, by 0.35 eV on average.", "Coordinates of k are in the reciprocal axes of the conventional cell.", "The remaining notes are on the crystal's structure and ground state.", "With spin–orbit coupling a gap in r²SCAN is usually too narrow, so it needn't be nearer the real one than the gap without."], "caution": "Some of these results are doubtful; see the notes after them.", "values": {"refractive_index_at_long_wavelengths": 3.39, "electronic_permittivity": 12.1, "refractive_index_at_589_nm": 0.96, "refractive_index_at_589_nm_by_polarisation": {"across c": 0.16, "along c": 2.55}, "birefringence_at_long_wavelengths": 1.655, "birefringence_at_589_nm": 2.392, "abbe_number": null, "onset_of_direct_absorption_at_1_per_μm_eV": 1.36, "onset_above_band_gap_eV": 0.18, "onset_of_direct_absorption_at_10_per_μm_eV": 1.39, "direct_absorption_at_589_nm_per_μm": null, "efficiency_of_an_ideal_solar_cell_0.5_μm_thick_by_direct_absorption_percent": 26.7}, "structure": {"cell": {"a": 5.695, "c": 5.438}, "sites": [["Ba", "1a", 0, 0, 0], ["Pb", "1d", "1/3", "2/3", 0.5], ["Os", "1f", "2/3", "1/3", 0.5], ["O", "6l", 0.4, 0.0603, 0.6963]], "relaxed_in": "r²SCAN", "starting_structure": "a calculated one from the Alexandria database"}, "ground_state": {"method": "r²SCAN", "program": "dft", "energy_above_hull_meV_per_atom": 38, "magnetic_order": "none"}, "notes_on_the_results": {"notes": ["Every transition is moved up by 0.41 eV, which makes the least direct gap 1.36 eV, as in HSE06. The band gap in HSE06 is 1.17 eV, and without phonons nothing is absorbed between the two.", "The transition across r²SCAN's least direct gap, at a point near k = (0.35, −0.18, 0.02), is weak: its Kane energy 2|p|²/m is 0.92 eV, as a mean over polarisations (1.4 across c and 0.01 along c). No transition at that point up to 3.0 eV higher has a mean Kane energy of 1 eV. But absorption is strong just above that gap, so the transition across the least direct gap doesn't describe the edge.", "Some polarisation reaches 1 per μm at 1.36 eV, and at 1.45 eV all of them do, a spread of 0.09 eV. By axis, it is first reached at 1.36 eV across c and 1.45 eV along c.", "Up to 8 eV, the mean ε₂, smoothed by 0.1 eV, has peaks of 42 at 1.6 eV, 3.0 at 2.6 eV, 5.7 at 3.3 eV and 4.0 at 4.7 eV.", "Light of 589 nm lies above the direct gap, so the index there is the real part of a complex one, which we haven't tested and which can change fast with the wavelength. The mean index doesn't rise from 656 nm to 486, where it is 1.77 and 1.70, so it has no Abbe number.", "The mean indices, the absorption, its onsets and the efficiency are from n and k averaged over the three principal polarisations, whose permittivities are the eigenvalues of the complex tensor. The electronic permittivity is the mean of those eigenvalues in the static limit, and so needn't be the mean index squared. At 589 nm the three polarisations have indices of 0.16, 0.16 and 2.55, and coefficients 4πk/λ of 80, 80 and 0.02 per μm. Where the polarisations differ much, a real film or powder can be far from their mean, depending on its grains' size and orientation. For the first and second polarisations, ε₁ is negative, and a flat face would reflect 96% of the light, so the coefficient says how fast light dies away inside the crystal, and not how much of a beam is absorbed. No mean absorption is given at that wavelength, since at least one polarisation both absorbs and has a negative ε₁, with a reflectance of over 90%, so its coefficient is no fair measure of its absorption. Strong transitions at lower photon energies push at least one polarisation's ε₁ near or below zero there. Local fields and those transitions' lifetimes would move and weaken that resonance, so the values at this wavelength are only rough.", "Sunlight (AM1.5G) offers 41.4 mA/cm² above the band gap of 1.17 eV, of which a film 500 nm thick on a mirror, with no reflection at its front, absorbs 33.2 by direct transitions. With only the radiative loss of a perfect absorber with that gap, a film's efficiency would be 26.7%.", "At photon energies where a polarisation has a negative ε₁ and an ε₂ under 0.05, it reflects light and hardly absorbs it, so its k counts as zero in the absorption, the onsets and the efficiency. Part of the solar current comes from photon energies at which a polarisation has a negative ε₁, and a flat face would reflect over 90% of its light. Leaving those k out would lower the efficiency from 26.7 to 23.0%.", "Spin–orbit coupling, which is left out, narrows the least direct gap by 0.34 eV, and may move the onsets by as much. A solar cell's efficiency could be far from this one.", "The remaining notes are on the crystal's structure and ground state.", "At its size, the gap in r²SCAN is typically 20 to 40% too narrow, by our tests, and can be under half the real one."]}, "run_times": {"this_property": ["HSE06 single point with band energies (9 atoms, 5×5×5 k-mesh, bands at 9 k-points): 33 s on 16 vCPUs (Intel Xeon).", "HSE06 single point (9 atoms, 5×5×5 k-mesh): 21 s on 16 vCPUs (Intel Xeon).", "r²SCAN single point with independent-particle optics (9 atoms, 252 k-points, 80 bands, k·p interpolation between the k-points): 60 s on 4 vCPUs (Intel Xeon).", "r²SCAN single point with independent-particle optics (9 atoms, 252 k-points, 1 k-point for the optics, 23 empty bands): 24 s on 4 vCPUs (Intel Xeon).", "Together these used 20 vCPU-minutes."]}}